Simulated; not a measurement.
{"formula": "LaYGaGe", "space_group": "Amm2", "property": "magnetic moments under pressure", "method": {"name": "r²SCAN, from cells of slightly less and more volume with the shape and atoms relaxed, at 0 K", "program": "dft", "known_error": "In our tests of r²SCAN on three strongly magnetic metals, the net moment's fall with pressure was within 12% of the measured one in two of them, but three times too small in YFe₂, and in 29 crystals whose d ln m/d ln V was 1 or more, another meta-GGA found no magnetic order in half, and typically differed by a factor of two in the rest."}, "caution": "The crystal's structure or ground state is in some doubt; see the notes after the results.", "structure": {"cell": {"a": 4.087, "b": 4.447, "c": 11.207}, "sites": [["La", "2a", 0, 0, 0], ["Y", "2b", 0.5, 0, 0.2794], ["Ga", "2b", 0.5, 0, 0.5729], ["Ge", "2a", 0, 0, 0.7193]], "relaxed_in": "r²SCAN", "starting_structure": "a calculated one from the Alexandria database"}, "values": {"log_moment_slope_with_log_volume": 2.33, "hydrostatic_bulk_modulus_GPa": 67.3}, "ground_state": {"method": "r²SCAN", "program": "dft", "energy_above_hull_meV_per_atom": 55, "magnetic_order": "ferromagnetic", "kind_of_order_is_decided_in_this_method": false}, "notes_on_the_results": {"notes": ["With 2% less and more volume (steps of 0.02 in ln V), and the shape and atoms relaxed, in the same magnetic order, the pressure changes by +1.39 and −1.30 GPa, which is a bulk modulus of 67.3 GPa. Each 1% of volume changes a by 0.37%, b by 0.31% and c by 0.33%.", "The integral of the spin density's size, which is 0.19 μB per atom, changes by −5.29% when squeezed and by +4.03% when stretched, so d ln m/d ln V is 2.33. The net moment changes by −0.037 and +0.027 μB per formula unit.", "The remaining notes are on the crystal's structure and ground state.", "The magnetic order is undecided, since a rougher run with opposed spins, which are slight within the atomic spheres, ended near or below parallel spins and wasn't followed up. DFT often gives a metal weak moments that the real one lacks, so this one's may not be real."]}, "run_times": {"this_property": ["r²SCAN relaxation in a fixed cell, 6 runs (4 atoms, 2,048 k-points, spin-polarised): from 33 s (1 step) to 76 s (4 steps) on 16 vCPUs (AMD EPYC), summing to 5.1 min."]}}